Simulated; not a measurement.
{"formula": "AgMnVO4", "space_group": "Pnma", "property": "orbital make-up of the electronic states", "method": {"name": "r²SCAN+U (U = 1.7 eV on Mn and 1 eV on V), with Löwdin's projections of the states", "program": "our DFT code", "known_error": "In our tests on eleven compounds of Cr to Ni, VASP's U, which acts on other orbitals than our DFT code's, gave the d states 1 to 9 points more of the valence edge, in one made the lowest empty state another band's, and moved the d states' centre up by up to 0.4 eV and the anion's p down by up to 0.6 in the five where those were compared, while another choice of orbitals often changes a share by 10 to 60% of itself."}, "notes": ["Our DFT code projects the states on free atoms' orbitals, made orthogonal by Löwdin's method, and our own script averages over energy, so counts and shares are approximate.", "A shell's centre is the mean energy of the middle 80% of its filled states, over all its element's atoms, and its marks are the means around their 10% and 90% points. Its count includes its share of the bonds, so a formally empty shell has one too.", "What a shell has below the lowest energy that is counted, as in the 2s bands of N, O and F, is left out, so its count can be short.", "Energies are from the valence-band top, and states are counted down to −12 eV. A shell may have gaps between its marks, so its centre is a mean and needn't be a level. Weight in a distant band can pull a mark far out, and the centre too.", "The U lowers the filled states of the shell that it acts on and raises the empty ones, so these figures depend on its size.", "The shares of the highest filled and the lowest empty state are means over any states that are degenerate with them. Those within 0.3 eV can differ, since a flatter band nearby can outweigh that state.", "The rest of the states lies in shells that aren't named, such as most elements' outer s, or in no orbital, as between the atoms. At the lowest empty state it is so large that the named shells are a poor description. Most metals' empty p shells aren't projected on, so their neighbours' counts and shares take in part of that weight.", "The remaining notes are on the crystal's structure and ground state.", "In our tests on oxides, the gap in r²SCAN with a U missed measured ones by 0.5 eV on average, and was about as often too wide as too narrow.", "r²SCAN+U can choose the wrong magnetic order, or give one to a crystal that really has none."], "values": {"filled_shells": {"Ag 4d": {"electrons_per_atom": 9.9, "centre_eV": -2.03, "lower_mark_eV": -4.1, "upper_mark_eV": -0.9}, "Mn 3d": {"electrons_per_atom": 5.1, "centre_eV": -2.54, "lower_mark_eV": -5.1, "upper_mark_eV": -0.5}, "V 3d": {"electrons_per_atom": 3.0, "centre_eV": -4.4, "lower_mark_eV": -5.6, "upper_mark_eV": -1.5}, "O 2p": {"electrons_per_atom": 4.9, "centre_eV": -3.75, "lower_mark_eV": -5.5, "upper_mark_eV": -1.2}}, "shares_within_0.3_eV_of_the_valence_band_top_percent": {"Mn 3d": 44, "O 2p": 37, "Ag 4d": 8, "V 3d": 7, "the rest": 4}, "shares_within_0.3_eV_of_the_conduction_band_bottom_percent": {"V 3d": 65, "O 2p": 20, "Mn 3d": 3, "Ag 4d": 1, "the rest": 11}, "shares_of_the_highest_filled_state_percent": {"O 2p": 41, "Mn 3d": 38, "Ag 4d": 12, "V 3d": 5, "the rest": 4}, "shares_of_the_lowest_empty_state_percent": {"V 3d": 26, "O 2p": 11, "Mn 3d": 3, "the rest": 60}}, "structure": {"cell": {"a": 9.572, "b": 6.827, "c": 5.363}, "sites": [["Ag", "4c", 0.15, 0.25, 0.4983], ["Mn", "4a", 0, 0, 0], ["V", "4c", 0.3219, 0.25, 0.0198], ["O", "4c", 0.1383, 0.25, 0.0575], ["O", "4c", 0.3814, 0.25, 0.713], ["O", "8d", 0.1153, 0.552, 0.6757]], "relaxed_in": "r²SCAN+U (U = 1.7 eV on Mn and 1 eV on V)", "starting_structure": "a calculated one from the Materials Project"}, "ground_state": {"method": "r²SCAN+U", "program": "our DFT code", "energy_above_hull_meV_per_atom": 11, "magnetic_order": "antiferromagnetic"}, "run_times": {"this_property": ["Our DFT code, r²SCAN+U single point with density of states (56 atoms, 36 k-points, 288-point k-mesh for the density of states, spin-polarised): 9.4 min on 16 vCPUs (AMD EPYC)."]}}